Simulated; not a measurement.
{"formula": "WMoO4", "space_group": "Cmmm", "property": "refractive index and optical absorption", "method": {"name": "r²SCAN+U by independent particles, moved to HSE06's gap, without excitons, local fields, phonons or spin–orbit coupling", "program": "dft", "known_error": "We have no test on magnets, and in our tests on 54 other crystals with direct gaps over 1.2 eV, it missed the refractive index measured below the gap by 3% on average."}, "notes": ["In a magnet one shift for all transitions is crude, and those within an ion's own shell, which colour many such crystals, are missing. If p, d or f levels of W form a band edge, spin–orbit coupling mixes them, which can brighten a weak or forbidden transition, though not one that parity forbids, and can shrink the spread between polarisations.", "Spin–orbit coupling, which is left out, may change the gap and this spectrum.", "The onsets share the error of HSE06's gap. In our one test on a magnet of a 4d or 5d metal HSE06's gap was about 2 eV wider than the measured one, and in 44 magnetic insulators of 3d metals it missed by 0.7 eV on average.", "Coordinates of k are in the reciprocal axes of the conventional cell.", "The remaining notes are on the crystal's structure and ground state.", "The gap in r²SCAN+U may be too narrow, but a U on Mo or W can also open a gap in a crystal that is really a metal.", "The magnetic orders were compared without spin–orbit coupling, which is strong on W, and can change which is lowest.", "r²SCAN+U can choose the wrong magnetic order, or give one to a crystal that really has none."], "caution": "Some of these results are doubtful; see the notes after them.", "structure": {"cell": {"a": 6.56, "b": 6.687, "c": 3.222}, "sites": [["W", "2a", 0, 0, 0], ["Mo", "2c", 0.5, 0, 0.5], ["O", "4g", 0.2915, 0, 0], ["O", "4j", 0, 0.1844, 0.5]], "relaxed_in": "r²SCAN+U (U = 3 eV on W and 2.7 eV on Mo)", "starting_structure": "a calculated one from the Alexandria database"}, "values": {"refractive_index_at_long_wavelengths": 2.68, "electronic_permittivity": 7.21, "refractive_index_at_589_nm": 2.83, "refractive_index_at_589_nm_by_polarisation": {"along a": 3.15, "along b": 2.59, "along c": 2.87}, "birefringence_at_long_wavelengths": 0.555, "birefringence_at_589_nm": 0.555, "abbe_number": null, "onset_of_direct_absorption_at_1_per_μm_eV": 1.33, "onset_above_band_gap_eV": 1.09, "onset_of_direct_absorption_at_10_per_μm_eV": 1.9, "direct_absorption_at_589_nm_per_μm": 19, "efficiency_of_an_ideal_solar_cell_0.5_μm_thick_by_direct_absorption_percent": 1.7}, "ground_state": {"method": "r²SCAN+U", "program": "dft", "energy_above_hull_meV_per_atom": 0, "magnetic_order": "ferromagnetic"}, "notes_on_the_results": {"notes": ["Every transition is moved down by 0.16 eV, which makes the least direct gap 0.34 eV, as in HSE06. The band gap in HSE06 is 0.25 eV, and without phonons nothing is absorbed between the two.", "The transition across r²SCAN+U's least direct gap, at the zone-boundary point k = (0, 1, 0), is forbidden or nearly so: its Kane energy 2|p|²/m is under 0.01 eV. No transition at that point up to 3.0 eV higher has a mean Kane energy of 1 eV.", "Direct absorption that is under 1 per μm, but can still matter in a thick piece, begins at the least direct gap of 0.34 eV.", "Some polarisation reaches 1 per μm at 0.89 eV, and at 1.35 eV all of them do, a spread of 0.46 eV. By axis, it is first reached at 1.35 eV along a, 1.32 eV along b and 0.89 eV along c.", "Up to 7 eV, the mean ε₂, smoothed, has peaks of 5.0 at 2.2 eV and 6.1 at 5.3 eV.", "Light of 589 nm lies above the direct gap, so the index there is the real part of a complex one, which we haven't tested and which can change fast with the wavelength. The mean index doesn't rise from 656 nm to 486, where it is 3.00 and 2.40, so it has no Abbe number.", "Sunlight (AM1.5G) offers 69.0 mA/cm² above the band gap of 0.25 eV, of which a film 500 nm thick on a mirror, with no reflection at its front, absorbs 47.0. With only the radiative loss of a perfect absorber with that gap, a film's efficiency would be 1.7%.", "Where absorption is strong near so narrow a direct gap, a small error in that gap changes the index greatly, even at long wavelengths. So the index, the permittivity and any birefringence may be far off.", "HSE06 can hold up moments and open a false gap in a compound of a 4d or 5d metal that is really a metal, as many ruthenates and molybdates are.", "The remaining notes are on the crystal's structure and ground state.", "A U works against bonds between atoms of Mo or W, and favours moments in their place: in our tests with r²SCAN, it removed the pairs of MoO₂'s measured structure, and took the real La₂Mo₂O₇ from 9 to 67 meV per atom above the hull. Here such atoms have moments and lie near enough to bond, so those moments, the structure and any gap may be false, and the crystal may seem more stable than it is."]}, "run_times": {"this_property": ["HSE06 single point with band energies, 2 runs (6 atoms, 147 k-points, bands at 5 k-points, spin-polarised): 39 to 50 s each on 16 vCPUs.", "PBEsol+U single point, 2 runs (6 atoms, 45 k-points, spin-polarised): 2 to 6 s each on 4 vCPUs.", "PBEsol+U search for the lowest filling of the orbitals (6 atoms, 45 k-points, spin-polarised, light settings): 5 s on 4 vCPUs (AMD EPYC).", "r²SCAN+U single point with independent-particle optics, 2 runs (6 atoms, 512 k-points, spin-polarised): 41 s (1 k-point for the optics, 19 empty bands) and 5.2 min (27 empty bands) on 4 vCPUs (Intel Xeon).", "Together these used 48 vCPU-minutes."]}}